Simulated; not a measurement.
{"formula": "Ca4Al6O12(SO4)", "space_group": "I-43m", "property": "Bader charges", "method": {"name": "r²SCAN, with Bader's analysis of the density", "program": "our DFT code", "known_error": "In our tests on over 100 crystals, our DFT code's and VASP's mean charges of an element differed by 0.01 e in the median, and by about 0.3 e at most, in perchlorates, where our DFT code's match a calculation with all the electrons."}, "notes": ["Sites are numbered by element in the order of the structure's list, and are given only where an element's atoms differ by 0.05 e or more.", "A Bader charge is not an oxidation state: in a salt it's usually smaller, and in an alloy it also counts how the atoms share the space.", "Our own script averages the atoms' charges, and gives any maximum of the density on a bond between two like atoms of a non-metal or metalloid to those atoms.", "The remaining notes are on the crystal's structure and ground state.", "The gap in r²SCAN is typically 20 to 30% too narrow, by our tests."], "values": {"mean_charges_e": {"Ca": 1.66, "Al": 2.57, "S": 4.09, "O": -1.63}, "charges_of_unlike_sites_e": {"O1": -1.46, "O2": -1.69}, "mean_basin_volumes_Å3": {"Ca": 14.1, "Al": 3.5, "S": 3.7, "O": 20.1}}, "structure": {"cell": {"a": 9.328}, "sites": [["Ca", "8c", 0.2644, 0.2644, 0.2644], ["Al", "12d", 0.25, 0.5, 0], ["S", "2a", 0, 0, 0], ["O", "8c", 0.4082, 0.4082, 0.4082], ["O", "24g", 0.157, 0.157, 0.4627]], "relaxed_in": "r²SCAN", "starting_structure": "a calculated one from the Materials Project"}, "ground_state": {"method": "r²SCAN", "program": "our DFT code", "energy_above_hull_meV_per_atom": 53, "magnetic_order": "none"}, "notes_on_the_results": {"notes": ["The remaining notes are on the crystal's structure and ground state.", "Another structure of this formula, one from the Materials Project in space group Aem2, lies 43 meV per atom below the crystal."]}, "run_times": {"this_property": ["Our DFT code, r²SCAN single point with Bader charges (27 atoms, 5×5×5 k-mesh): 54 s on 4 vCPUs (Intel Xeon)."]}}